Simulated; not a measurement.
{"formula": "Hf2Ru3Sb2", "space_group": "R3m", "property": "refractive index and optical absorption", "method": {"name": "r²SCAN by independent particles, moved to HSE06's gap, without excitons, local fields, phonons or spin–orbit coupling", "program": "dft", "known_error": "In our tests on 54 crystals with direct gaps over 1.2 eV, it missed the refractive index measured below the gap by 3% on average, while Abbe numbers were about a quarter too high, and absorption near the edge was often only half the measured."}, "notes": ["The onsets share the error of HSE06's gap. In our tests on 13 compounds of Ru, Rh or Os without moments, to which it gave under 2.3 eV, HSE06's gap was always wider than the measured one, by 0.35 eV on average.", "Coordinates of k are in the reciprocal axes of the conventional cell."], "caution": "The crystal's structure or ground state is in some doubt; see the notes after the results.", "values": {"refractive_index_at_long_wavelengths": 4.6, "electronic_permittivity": 21.1, "refractive_index_at_589_nm": 5.12, "refractive_index_at_589_nm_by_polarisation": {"across c": 5.19, "along c": 4.96}, "birefringence_at_long_wavelengths": 0.058, "birefringence_at_589_nm": 0.23, "abbe_number": null, "onset_of_direct_absorption_at_1_per_μm_eV": 1.21, "onset_above_band_gap_eV": 0.12, "onset_of_direct_absorption_at_10_per_μm_eV": 1.62, "direct_absorption_at_589_nm_per_μm": 72, "efficiency_of_an_ideal_solar_cell_0.5_μm_thick_by_direct_absorption_percent": 28.9}, "structure": {"cell": {"a": 4.481, "c": 21.853}, "sites": [["Hf", "3a", 0, 0, 0], ["Hf", "3a", 0, 0, 0.4928], ["Ru", "3a", 0, 0, 0.1245], ["Ru", "3a", 0, 0, 0.6189], ["Ru", "3a", 0, 0, 0.8731], ["Sb", "3a", 0, 0, 0.2517], ["Sb", "3a", 0, 0, 0.7433]], "relaxed_in": "r²SCAN", "starting_structure": "a calculated one from the Open Quantum Materials Database"}, "ground_state": {"method": "r²SCAN", "program": "dft", "energy_above_hull_meV_per_atom": 0, "magnetic_order": "none"}, "notes_on_the_results": {"notes": ["Every transition is moved up by 0.27 eV, which makes the least direct gap 1.19 eV, as in HSE06. The band gap in HSE06 is 1.09 eV, and without phonons nothing is absorbed between the two.", "The transition across r²SCAN's least direct gap, at a point near k = (0, 0.02, 0.01), is allowed: its Kane energy 2|p|²/m is 1.06 eV, as a mean over polarisations (1.1 across c and 0.93 along c). Several states lie at each end, and the Kane energy is summed over those at one end.", "The polarisations' onsets lie close together: their spread, from where one reaches 1 per μm to where all do, is 0.01 eV.", "Up to 8 eV, the mean ε₂, smoothed, has peaks of 33 at 2.1 eV and 22 at 2.8 eV.", "Light of 589 nm lies above the direct gap, so the index there is the real part of a complex one, which we haven't tested and which can change fast with the wavelength. The mean index doesn't rise from 656 nm to 486, where it is 6.56 and 4.47, so it has no Abbe number.", "Sunlight (AM1.5G) offers 44.4 mA/cm² above the band gap of 1.09 eV, of which a film 500 nm thick on a mirror, with no reflection at its front, absorbs 39.5 by direct transitions. With only the radiative loss of a perfect absorber with that gap, a film's efficiency would be 28.9%.", "The remaining notes are on the crystal's structure and ground state.", "Without spin–orbit coupling, a narrow gap in r²SCAN of a compound of Sb, Te, Hg or Tl can be too wide as well as too narrow."]}, "run_times": {"this_property": ["HSE06 single point with band energies (7 atoms, 108 k-points, bands at 6 k-points): 31 s on 16 vCPUs (AMD EPYC).", "r²SCAN single point with independent-particle optics, 2 runs (7 atoms, 256 k-points): 24 s (1 k-point for the optics, 36 empty bands) and 20 min (51 empty bands) on 4 vCPUs (AMD EPYC).", "Together these used 92 vCPU-minutes."]}}